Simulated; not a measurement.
{"material": "amorphous In₂O₃", "defect": "Y in place of In", "method": "These results are calculated by density functional theory, in the hybrid HSE06 unless a key names another functional. The film is modelled by 6 periodic cells, with no surface, which were chosen from 8 for a low energy and a wide gap. First the learned potential PET-MAD-S 1.6 quenched them from the melt at about 60 K/ps, with springs to keep hot anions from pairing. r²SCAN then aged each by keeping whichever of over 100 local disturbances lowered it, and r²SCAN+rVV10 relaxed it to zero stress. Plain r²SCAN then relaxed its atoms once more. Each site is a random In atom of a cell. The film only relaxes about the defect, and isn't melted or annealed with it, so an impurity that was there during growth may be bonded otherwise. Our plane-wave PAW DFT code relaxed each charge at fixed volume and spin, first in r²SCAN (500 eV) from distorted starts and from the neighbouring charges' structures, and then in HSE06 (450 eV) from the best of those, at the k-point (¼, ¼, ¼), with Γ too for the band edges. Spin–orbit coupling and zero-point motion are left out. Charged cells have Kumagai and Oba's correction, and vertical levels that of Gake et al., both in our own code, with the film's dielectric constants from perturbation theory in r²SCAN, at Γ in one to three of its cells.", "known_error": "In our tests, mostly on vacancies, H and main-group guests in oxides and nitrides, a site's thermodynamic level in HSE06 moved by 0.05 eV in VASP at the same structures (root mean square), by 0.2 in a cell four times as large, and by 0.2 with 60% more starts, which moved a mean of six sites by 0.1. Most hardly moved, and a few by 1 eV or more. Those starts moved HSE06's vertical levels by 0.4 eV, and formation energies in both HSE06 and r²SCAN by 0.2, apart from two sites in Si₃N₄. Where we compared them, HSE06's gaps of such cells lay from about 1.5 eV under measured ones (SiO₂ and AlN) to about 1 over (Nb₂O₅), so whether a level near an edge is in a real film's gap isn't settled.", "check_against_measurements": "In HSE06, eleven vertical levels in amorphous oxides were 0.9 eV from measured absorption, photoemission and detrapping energies (root mean square), which misses our bar of 0.6, though an absorption also has the attraction that these leave out. The error in a change was 1.2 eV, against 2.1 for predicting none. HSE06's thermodynamic levels in two silicate glasses failed against redox potentials in melts: under 80% of pairs were in order, and changes were worse than predicting none. A melt compensates each charge and these cells don't, and the errors follow the defect's charge, by about 1 eV for each unit.", "definitions": "A level is the Fermi level at which two relaxed charges are equal in energy, whatever barrier lies between them. A vertical level keeps the atoms of its first charge, and has no attraction between electron and hole. Each method's edges are its own highest filled and lowest empty levels of the same cell with nothing added. They can be tail states, and they and the film's own traps can lie on the miscoordinated atoms that a fast quench leaves. U is the level at which a charge gains an electron less that at which it loses one. It is given only at sites where every carrier is on or beside the defect, and the spin on the Y changes in both steps with no bond between anions made or broken, so its mean needn't be the difference of the mean levels. A carrier counts as spread if under about half of it lies in a sphere of 15 atoms' volume. So small a cell can't hold a shallow, hydrogen-like state. A state with no unpaired electron is spin-restricted. Each method has its own state of each charge, which is the lowest that it found, except that one with a spread carrier has to be 0.7 eV lower to count, and one with a carrier trapped elsewhere 0.5 eV. Charges that weren't tried can be lower, as the film itself can trap further carriers. A bond is any contact within 0.45 Å of the covalent radii's sum that no third atom bridges at over 80°. Formation energies have the Fermi level at the method's own valence edge, and exchange atoms with hcp Y and tetragonal In. They leave out what the glass itself gained, where undoing the defect shows a gain. If the Y held all the change, its formal valence would be the charge plus 3. An atom's spin or share is that in its Voronoi cell.", "charges_tried": ["+1", "0", "−1"], "site": "4 of 6", "place_angstrom": [3.27, 9.35, 10.58], "bonds_of_the_In_that_was_there_in_r2scan": "O at 2.14, O at 2.17, O at 2.17, O at 2.22, O at 2.23, O at 2.24 Å", "the_host_cells_atoms_by_number_of_bonds_in_r2scan": {"In": {"5": 16, "6": 25, "7": 1}, "O": {"3": 15, "4": 48}}, "structure_before_relaxing_made_from_the_r2scan_host": {"lattice_angstrom": [[11.065, -0.025, -0.082], [-0.024, 11.405, -0.085], [-0.082, -0.088, 11.053]], "positions_angstrom": {"In1": [8.84, 1.53, 5.08], "In2": [5.05, 3.74, 8.71], "In3": [10.46, 8.5, 9.75], "In4": [7.04, 4.01, 0.15], "In5": [0.55, 2.25, 2.66], "In6": [8.77, 4.31, 2.78], "In7": [9.03, 1.55, -0.04], "In8": [5.13, 9.48, 7.34], "In9": [0.95, 8.67, 1.76], "In10": [2.78, 7.56, 5.02], "In11": [10.3, 5.1, -0.12], "In12": [3.5, 0.3, 2.47], "In13": [4.04, 6.33, 2.35], "In14": [6.45, 11.08, 4.79], "In15": [0.79, 10.84, 4.86], "In16": [10.57, 0.5, 8.07], "In17": [8.68, 9.42, 6.64], "In18": [0.68, 5.56, 2.95], "In19": [6.05, 3.69, 5.42], "In20": [9.14, 5.66, 5.47], "In21": [1.12, 0.3, 11.08], "In22": [3.44, 1.23, 5.98], "In23": [7.94, 6.73, 8.48], "In24": [7.13, 9.77, 10.16], "In25": [9.36, 10.49, 2.14], "In26": [3.61, 3.4, 1.03], "In27": [8.83, 3.24, 8.22], "In28": [1.51, 9.59, 7.67], "In29": [0.26, 3.2, 5.63], "In30": [6.09, 9.17, 1.9], "In31": [4.16, 6.69, 7.74], "In32": [2.34, 1.89, 8.66], "In33": [6.37, 7.32, 4.93], "In34": [6.74, 1.19, 2.37], "In35": [3.03, 4.42, 5.59], "In36": [4.85, 0.81, 10.42], "In37": [8.91, 7.4, 1.44], "In38": [6.61, 1.07, 7.85], "In39": [2.28, 6.29, -0.33], "In40": [5.52, 6.6, 10.56], "In41": [0.46, 5.95, 7.73], "O42": [2.46, 5.11, 1.43], "O43": [6.79, 9.26, 5.71], "O44": [5.92, 10.83, 8.83], "O45": [1.77, 0.32, 7.19], "O46": [2.2, 1.81, 1.49], "O47": [1.46, 8.16, 10.7], "O48": [3.85, 5.66, 9.51], "O49": [8.24, 0.14, 3.56], "O50": [5.25, 4.88, 1.05], "O51": [11.07, 9.81, 3.15], "O52": [3.38, 8.84, 8.47], "O53": [11.06, 6.64, 1.18], "O54": [1.44, 3.82, 3.94], "O55": [8.21, 5.45, 1.16], "O56": [10.47, 10.43, 6.42], "O57": [7.01, 3.02, 7.22], "O58": [8.24, 7.32, 6.39], "O59": [6.63, 5.13, 9.47], "O60": [3.58, 2.87, 10.08], "O61": [9.71, 6.15, 3.46], "O62": [7.8, 11.31, 0.62], "O63": [2.48, 11.9, 4.15], "O64": [3.86, 5.81, 4.33], "O65": [0.76, 5.15, 9.63], "O66": [1.99, 7.34, 3.07], "O67": [10.56, 0.79, 1.21], "O68": [7.02, 8.07, 0.27], "O69": [0.31, 10.41, 9.38], "O70": [11.19, 5.28, 5.73], "O71": [10.65, 3.9, 1.74], "O72": [10.04, 2.18, 6.87], "O73": [2.97, 0.06, 9.98], "O74": [0.15, 7.96, 7.95], "O75": [4.93, 11.21, 6.18], "O76": [8.68, 1.02, 8.98], "O77": [7.92, 2.69, 1.58], "O78": [5.33, 7.76, 3.17], "O79": [5.12, 10.16, 11.28], "O80": [4.01, 7.57, 0.57], "O81": [4.88, 1.68, 1.44], "O82": [0.49, 1.75, 9.63], "O83": [9.27, 5.19, 7.66], "O84": [5.41, 10.93, 2.96], "O85": [4.22, 2.85, 4.88], "O86": [8.98, 3.46, 10.27], "O87": [7.91, 0.17, 6.43], "O88": [4.85, 4.81, 6.9], "O89": [4.44, 1.85, 7.85], "O90": [9.27, 6.75, 10.09], "O91": [8.03, 8.84, 2.69], "O92": [10.06, 9.13, 0.68], "O93": [2.37, 6.24, 6.73], "O94": [9.25, 3.55, 4.64], "O95": [10.9, 1.33, 4.36], "O96": [4.63, 7.86, 6.05], "O97": [5.95, 7.7, 8.6], "O98": [6.3, 2.27, 9.95], "O99": [6.77, 1.96, 4.41], "O100": [7.1, 5.35, 4.65], "O101": [8.53, 9.07, 8.74], "O102": [2.01, 3.03, 6.82], "O103": [2.29, 10.34, 1.26], "O104": [1.96, 9.29, 5.66], "Y105": [3.27, 9.35, 10.58]}}, "gap_in_hse06_ev": 2.11, "gap_in_r2scan_ev": 1.12, "levels": [{"charges": "+1/0", "above_valence_edge_in_hse06_ev": 0.75, "below_conduction_edge_in_hse06_ev": 1.36, "above_valence_edge_in_r2scan_ev": 0.18, "notes_on_hse06": ["Here a carrier lies mainly on the film's atoms beyond the defect's first neighbours at charge +1, in a trap that the film has anyway or that the defect made."]}, {"charges": "0/−1", "above_valence_edge_in_hse06_ev": null, "below_conduction_edge_in_hse06_ev": null, "notes_on_hse06": ["Here there is no value, as a carrier is spread over the cell at charge −1."]}], "gained_by_the_glass_itself_in_hse06_ev": 0.01, "states_in_hse06": [{"charge": "+1", "unpaired_electrons": 1, "carriers": "some trapped elsewhere in the film", "lowest_of_the_charges_tried_at_fermi_levels": "below 0.75 eV", "formation_energy_in_r2scan_ev": -5.11, "correction_included_in_hse06_ev": 0.14, "bonds_of_the_added_Y": "O at 2.20, O at 2.26, O at 2.29, O at 2.30, O at 2.33, O at 2.36, O at 2.77 Å", "atoms_with_most_spin": [{"atom": "O61", "spin": 0.48, "from_the_added_atom_angstrom": 6.8, "bonds": "In at 2.15, In at 2.17, In at 2.21 Å"}, {"atom": "O53", "spin": 0.45, "from_the_added_atom_angstrom": 4.9, "bonds": "In at 2.21, In at 2.23, In at 2.27, In at 2.38 Å"}], "other_minima": [{"uncorrected_energy_over_this_in_hse06_ev": 0.22, "unpaired_electrons": 1}, {"uncorrected_energy_over_this_in_hse06_ev": 0.69, "unpaired_electrons": 1, "carriers": "on or beside the defect"}], "unpaired_electrons_tried_in_either_method": [1], "starts": {"HSE06": 4, "r²SCAN": 17}, "largest_force_ev_per_angstrom": 0.04, "relaxed_positions_of_atoms_that_moved_over_0.15_angstrom": {"In7": [8.95, 1.63, 0.09], "In9": [0.87, 8.64, 1.89], "In12": [3.51, 0.2, 2.36], "In18": [0.83, 5.48, 2.89], "In24": [7.76, 10.08, 10.06], "In28": [1.58, 9.58, 7.51], "In30": [6.03, 9.31, 1.84], "In31": [4.19, 6.67, 7.52], "In33": [6.45, 7.38, 4.8], "In34": [6.68, 1.3, 2.49], "In36": [5.04, 0.65, 10.61], "In37": [8.62, 7.57, 1.07], "In38": [6.37, 1.04, 7.81], "In39": [2.35, 6.17, -0.4], "In40": [5.48, 6.82, 10.33], "O44": [6.01, 10.78, 9.0], "O47": [1.27, 7.94, 10.92], "O48": [3.84, 5.82, 9.34], "O51": [10.9, 9.79, 3.14], "O53": [10.65, 6.83, 1.5], "O58": [8.31, 7.34, 6.21], "O60": [3.36, 3.23, 9.99], "O61": [9.96, 6.04, 3.52], "O62": [7.55, 11.48, 0.74], "O68": [6.87, 8.39, 0.03], "O69": [0.63, 10.3, 9.41], "O70": [11.13, 5.14, 5.87], "O72": [9.97, 2.15, 7.0], "O73": [3.05, 0.26, 10.09], "O74": [0.32, 7.92, 7.97], "O75": [4.99, 11.24, 6.31], "O76": [8.83, 0.46, 9.36], "O79": [4.62, 10.3, 11.7], "O92": [9.6, 9.43, 0.3], "O93": [2.39, 6.2, 6.58], "O96": [4.67, 7.89, 5.9], "O97": [5.99, 7.63, 8.36], "O101": [8.66, 8.94, 8.54], "O103": [1.99, 10.37, 1.27], "O104": [1.88, 9.21, 5.5], "Y105": [3.0, 9.4, 10.51]}}, {"charge": "0", "unpaired_electrons": 0, "lowest_of_the_charges_tried_at_fermi_levels": "above 0.75 eV", "formation_energy_in_r2scan_ev": -4.93, "bonds_of_the_added_Y": "O at 2.19, O at 2.24, O at 2.25, O at 2.31, O at 2.31, O at 2.36, O at 2.89 Å", "other_minima": [{"uncorrected_energy_over_this_in_hse06_ev": 0.11, "unpaired_electrons": 0}], "unpaired_electrons_tried_in_either_method": [0], "starts": {"HSE06": 2, "r²SCAN": 10}, "largest_force_ev_per_angstrom": 0.02, "relaxed_positions_of_atoms_that_moved_over_0.15_angstrom": {"In7": [8.97, 1.66, 0.12], "In17": [8.76, 9.42, 6.51], "In24": [7.78, 10.08, 10.09], "In28": [1.58, 9.59, 7.52], "In31": [4.2, 6.66, 7.56], "In34": [6.7, 1.3, 2.51], "In36": [5.05, 0.69, 10.63], "In37": [8.73, 7.56, 1.12], "In38": [6.39, 1.02, 7.83], "In40": [5.51, 6.8, 10.39], "In41": [0.63, 5.94, 7.78], "O44": [6.02, 10.77, 9.02], "O47": [1.37, 8.02, 10.8], "O48": [3.84, 5.84, 9.39], "O53": [10.8, 6.83, 1.29], "O58": [8.29, 7.33, 6.25], "O60": [3.39, 3.2, 10.01], "O61": [9.83, 6.04, 3.65], "O62": [7.59, 11.5, 0.76], "O63": [2.57, 11.78, 4.11], "O68": [6.92, 8.38, 0.06], "O69": [0.58, 10.33, 9.38], "O70": [11.16, 5.08, 5.98], "O72": [9.99, 2.12, 7.03], "O73": [3.07, 0.27, 10.1], "O75": [5.0, 11.24, 6.33], "O76": [8.82, 0.49, 9.38], "O77": [7.86, 2.82, 1.68], "O79": [4.68, 10.33, 11.71], "O83": [9.12, 5.24, 7.69], "O92": [9.64, 9.44, 0.3], "O97": [5.98, 7.64, 8.41], "O101": [8.66, 8.97, 8.55], "O103": [2.03, 10.38, 1.25], "O104": [1.89, 9.22, 5.51], "Y105": [3.09, 9.42, 10.5]}}, {"charge": "−1", "unpaired_electrons": 1, "carriers": "some spread over the cell", "bonds_of_the_added_Y": "O at 2.19, O at 2.24, O at 2.25, O at 2.31, O at 2.31, O at 2.35, O at 2.89 Å", "atoms_with_most_spin": [{"atom": "In27", "spin": 0.02, "from_the_added_atom_angstrom": 7.9, "bonds": "O at 2.03, O at 2.04, O at 2.05, O at 2.08 Å"}], "unpaired_electrons_tried_in_either_method": [1], "starts": {"HSE06": 3, "r²SCAN": 10}, "largest_force_ev_per_angstrom": 0.013, "relaxed_positions_of_atoms_that_moved_over_0.15_angstrom": {"In7": [8.96, 1.65, 0.12], "In17": [8.76, 9.41, 6.51], "In24": [7.77, 10.08, 10.09], "In28": [1.57, 9.58, 7.52], "In31": [4.2, 6.66, 7.56], "In34": [6.69, 1.3, 2.52], "In36": [5.05, 0.69, 10.63], "In37": [8.73, 7.56, 1.13], "In38": [6.4, 1.03, 7.84], "In40": [5.51, 6.79, 10.4], "In41": [0.62, 5.94, 7.77], "O44": [6.01, 10.77, 9.03], "O47": [1.37, 8.02, 10.79], "O48": [3.85, 5.82, 9.39], "O53": [10.8, 6.82, 1.29], "O60": [3.39, 3.2, 10.01], "O61": [9.83, 6.05, 3.64], "O62": [7.59, 11.49, 0.77], "O63": [2.57, 11.78, 4.11], "O68": [6.92, 8.38, 0.07], "O69": [0.58, 10.32, 9.38], "O70": [11.17, 5.09, 5.96], "O72": [9.99, 2.12, 7.03], "O73": [3.06, 0.26, 10.1], "O75": [5.0, 11.24, 6.33], "O76": [8.81, 0.48, 9.38], "O77": [7.86, 2.82, 1.69], "O79": [4.68, 10.33, 11.72], "O92": [9.64, 9.44, 0.3], "O97": [5.98, 7.64, 8.42], "O101": [8.66, 8.96, 8.55], "O103": [2.03, 10.37, 1.25], "O104": [1.89, 9.22, 5.51], "Y105": [3.09, 9.42, 10.5]}}]}